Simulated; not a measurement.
{"formula": "CoSb3", "space_group": "Im-3", "property": "relaxed structure and formation energy", "method": {"name": "r²SCAN", "program": "dft", "known_error": "On compounds other than oxides and halides in our tests, it missed measured formation enthalpies by 0.06 eV per atom and volumes by 1.6% on average. Its competing phases and elements may have used one too. Put on one zero, their energies agreed within 0.13 meV per atom in nine of ten, but about one magnetic run in fifty ended in another state."}, "notes": ["A learned potential took the relaxation's first steps, and DFT finished it. No distortion of lower symmetry was looked for, except any that an order of spins or orbitals brings, so the crystal may be unstable against one.", "The values with spin–orbit coupling rest on a further run, with no atom moved. All the others leave it out.", "The hull is built from a list of measured and predicted phases of these elements, in the same method. Most of those were relaxed by a learned potential and then loosely by DFT, which in a few left the potential's cell as it was.", "In our tests the cohesive energies of 22 transition metals missed by 0.4 eV per atom on average, and a compound carries its elements' errors in proportion.", "r²SCAN puts the magnetic metals Cr, Fe and Co too low in energy beside many of their compounds, so one that has been made can seem unstable, most of all where that element is among its competing phases. In our tests, the formation energies of CoSb, Co₂P, Zr₂Co, HfCo₂, FeGe, FeSi and Cr₃Si lay about 0.1 to 0.2 eV per atom above measured ones, but those of Pt's alloys with Cr or Fe (CrPt₃, FePt, FePt₃ and Fe₃Pt) lay about as far below."], "caution": "Some of these results are doubtful; see the notes after them.", "values": {"formation_energy_eV_per_atom": -0.142, "energy_above_hull_meV_per_atom": 0, "cohesive_energy_eV_per_atom": 3.23, "band_gap_eV": 0.43, "gap_is_direct": true, "least_direct_gap_eV": 0.43, "density_g_per_cm3": 7.59, "volume_Å3_per_atom": 23.21, "magnetic_order": "none", "formation_energy_with_spin_orbit_eV_per_atom": -0.138, "band_gap_with_spin_orbit_eV": 0.4, "least_direct_gap_with_spin_orbit_eV": 0.4, "dimensions_of_bonding": 3, "is_polar": false, "nearest_neighbours_Å": {"Co–Sb": 2.53}, "neighbours": {"Co": "6 Sb at 2.53 Å [octahedron, angles 86 to 94°]", "Sb": "2 Co at 2.53 Å (127° apart) and 2 Sb at 2.87 and 3.01 Å"}, "lowest_mixture_of_other_formulas": [{"formula": "CoSb2", "space_group": "P2_1/c", "share_of_atoms": 0.75, "formation_energy_eV_per_atom": -0.091, "structure_is_from": "the Materials Project"}, {"formula": "Sb", "share_of_atoms": 0.25}], "energy_above_that_mixture_meV_per_atom": -74}, "measured": ["Measured at an unlisted temperature: a = 9.035 Å (Acta Chemica Scandinavica A 28, 99, 1974; COD 9015513). The relaxed volume is 0.7% larger. In the measured cell, the relaxed fractional coordinates put every atom within 0.02 Å of its measured place.", "The measured enthalpy of formation is −0.17 eV per atom, at 298 K, taken here to be of the form with space group Im-3 (quoted by Stevanović et al., Physical Review B, 2012).", "The measured isotropic Young's modulus is 148 GPa, by ultrasound and nanoindentation, on a dense polycrystal (Recknagel et al., Science and Technology of Advanced Materials, 2007).", "The measured isotropic Poisson's ratio is 0.22 (quoted by Möchel et al., Physical Review B, 2011).", "The measured longitudinal speed of sound is 4.59 km/s (quoted by Guo et al., Scientific Reports, 2015).", "The measured transverse speed of sound is 2.64 km/s (quoted by Guo et al., Scientific Reports, 2015).", "The measured Debye temperature is 307 K, from the speed of sound (quoted by Möchel et al., Physical Review B, 2011).", "The measured thermal conductivity of the lattice is 10 W/(m K) (quoted by Toberer et al., Journal of Materials Chemistry, 2011).", "The measured highest zone-centre phonon that isn't an LO mode is 275 cm⁻¹ (quoted by Veithen and Ghosez, arXiv:cond-mat/0406418, 2004).", "The measured electronic permittivity is 25.6 (quoted by Veithen and Ghosez, arXiv:cond-mat/0406418, 2004).", "The measured hole mobility is 3300 cm²/(V s), at room temperature, by the Hall effect, on a single crystal (Caillat et al., Journal of Applied Physics, 1996).", "A measured enthalpy of formation is usually for about 298 K, and from the elements in their standard states. It includes zero-point motion and the heat that the compound and its elements take up from 0 K, which a calculated formation energy leaves out.", "Measured: band gap 0.03 eV (skutterudite, ultraviolet photoemission spectroscopy).", "Measured: band gap 0.23 eV (skutterudite).", "Measured: band gap 0.04 eV (skutterudite, single crystal, Shubnikov-de Haas).", "Measured: band gap 0.2 eV (skutterudite, approximate).", "Measured: density 7.64 g/cm³ (skutterudite, 298 K, X-ray density).", "Measured: density 7.64 g/cm³ (skutterudite).", "Measured: formation enthalpy -67 kJ/mol (skutterudite).", "Measured: formation enthalpy -16 kcal/mol (single crystal, 298 K).", "Measured: volume 23.69 Å³/atom (diffraction)."], "structure": {"cell": {"a": 9.056}, "sites": [["Co", "8c", 0.25, 0.25, 0.25], ["Sb", "24g", 0, 0.1586, 0.334]], "relaxed_in": "r²SCAN", "before_relaxation": {"source": "a measured one from the Crystallography Open Database", "space_group": "Im-3", "cell": {"a": 9.035}, "sites": [["Co", "8c", 0.25, 0.25, 0.25], ["Sb", "24g", 0, 0.1602, 0.3351]]}}, "notes_on_the_results": {"notes": ["With a gap as narrow as this crystal's, r²SCAN can put the wrong valley lowest, as it does in Ge.", "The formation energy is relative to ferromagnetic fcc Co (lower in r²SCAN than its usual form) and rhombohedral Sb.", "Learned potentials relaxed some other structures of this formula and put them higher, and DFT didn't calculate them. The nearest is in space group Pnma, and is estimated to lie about 150 meV per atom higher.", "The relaxed crystal is itself among the listed phases, one from the Materials Project, and the Materials Project or the COD lists a sample in its space group.", "No moments survive from a start with parallel spins.", "The band gap is direct, at Γ.", "In r²SCAN, a gap as narrow as this crystal's is often half the real one, or less."]}, "run_times": {"relaxation_and_ground_state": ["r²SCAN single point, 4 runs (16 atoms): from 8 s (5×5×5 k-mesh) to 17 s (32 k-points) on 4 vCPUs, summing to 54 s.", "r²SCAN relaxation (16 atoms, 4×4×4 k-mesh, 5 steps): 10 s on 4 vCPUs (AMD EPYC 9R45).", "r²SCAN single point with band energies, 2 runs (16 atoms, 4×4×4 k-mesh): 11 s (bands at 16 k-points) and 17 s (bands at 38 k-points) on 4 vCPUs.", "r²SCAN+SOC single point with band energies (16 atoms, 32 k-points, bands at 8 k-points): 34 s on 4 vCPUs (Intel Xeon 6975P-C).", "Together these used 8.4 vCPU-minutes."]}}